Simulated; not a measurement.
{"formula": "Sr4GdBiO8", "space_group": "P2/m", "property": "relaxed structure and formation energy", "method": {"name": "r²SCAN", "program": "dft", "known_error": "On oxides and halides in our tests, it missed measured formation enthalpies by 0.07 eV per atom and volumes by 1% on average. Its competing phases and elements may have used any of our builds. Put on one zero, their energies agreed within 0.13 meV per atom in nine of ten, but about one magnetic run in fifty ended in another state."}, "notes": ["A learned potential took the relaxation's first steps, and DFT finished it. No distortion of lower symmetry was looked for, except any that an order of spins or orbitals brings, so the crystal may be unstable against one.", "The values with spin–orbit coupling rest on a further run, with no atom moved and the spins started along c. All the others leave it out. In our tests on four compounds of Pb, formation energies lay 0.12 eV per atom below measured enthalpies on average without the coupling, and 0.03 below with it.", "The hull is built from a list of measured and predicted phases of these elements, in the same method. Most of those were relaxed by a learned potential and then loosely by DFT, which in a few left the potential's cell as it was.", "Without spin–orbit coupling, which lowers free atoms of Tl, Pb, Bi and Po, the cohesive energy is too high.", "A label such as Sr1 counts that element's sites, in the structure's order.", "Our list of phases has no other structure of this formula, so none was compared.", "Its gap is called direct or indirect in the zone of the magnetic cell, which is twice as large as the crystal's primitive cell and folds its bands.", "r²SCAN can choose the wrong magnetic order, or give one to a crystal that really has none."], "caution": "Some of these results are doubtful; see the notes after them.", "structure": {"cell": {"a": 6.194, "b": 3.524, "c": 10.252, "beta": 90.36}, "sites": [["Sr", "2m", 0.0643, 0, 0.311], ["Sr", "2m", 0.4242, 0, 0.8271], ["Gd", "1b", 0, 0.5, 0], ["Bi", "1h", 0.5, 0.5, 0.5], ["O", "2m", 0.2322, 0, 0.055], ["O", "2m", 0.2868, 0, 0.5443], ["O", "2n", 0.1437, 0.5, 0.795], ["O", "2n", 0.3696, 0.5, 0.3167]], "relaxed_in": "r²SCAN", "before_relaxation": {"source": "a calculated one, made by putting other elements into a structure from the Materials Project or the Crystallography Open Database and relaxing it with the learned potential PET-OMat", "space_group": "P2/m", "cell": {"a": 6.232, "b": 3.564, "c": 10.394, "beta": 90.43}, "sites": [["Sr", "2m", 0.065, 0, 0.3112], ["Sr", "2m", 0.4252, 0, 0.8273], ["Gd", "1b", 0, 0.5, 0], ["Bi", "1h", 0.5, 0.5, 0.5], ["O", "2m", 0.2317, 0, 0.0522], ["O", "2m", 0.2823, 0, 0.5437], ["O", "2n", 0.1427, 0.5, 0.7976], ["O", "2n", 0.3674, 0.5, 0.3126]]}}, "values": {"formation_energy_eV_per_atom": -2.679, "energy_above_hull_meV_per_atom": 47, "cohesive_energy_eV_per_atom": 5.27, "band_gap_eV": 0.38, "gap_is_direct": false, "least_direct_gap_eV": 0.48, "density_g_per_cm3": 6.27, "volume_Å3_per_atom": 15.98, "magnetic_order": "antiferromagnetic", "kind_of_order_is_decided_in_this_method": true, "net_moment_μB_per_formula_unit": 0.0, "formation_energy_with_spin_orbit_eV_per_atom": -2.647, "band_gap_with_spin_orbit_eV": 0.38, "dimensions_of_bonding": 3, "is_polar": false, "nearest_neighbours_Å": {"Bi–O": 2.04, "Gd–O": 2.29, "Sr–O": 2.43}, "neighbours": {"Sr1": "7 O at 2.43 to 2.83 Å", "Sr2": "7 O (6 at 2.44 to 2.63 and 1 at 3.02 Å)", "Gd": "6 O (2 at 2.29 and 4 at 2.34 Å) [GdO₆ octahedron, angles 82 to 98°]", "Bi": "6 O (2 at 2.04 and 4 at 2.25 Å)", "O1": "2 Gd at 2.34 Å and 3 Sr (1 at 2.44, 1 at 2.63 and 1 at 2.83 Å)", "O2": "2 Bi at 2.25 Å (103° apart) and 3 Sr (1 at 2.64, 1 at 2.75 and 1 at 3.02 Å)", "O3": "1 Gd at 2.29 Å and 4 Sr (2 at 2.43 and 2 at 2.49 Å)", "O4": "1 Bi at 2.04 Å and 4 Sr (2 at 2.58 and 2 at 2.63 Å)"}, "shortest_distances_of_other_pairs_Å": {"Sr–Sr": 3.33, "Gd–Gd": 3.52, "Bi–Bi": 3.52, "Sr–Gd": 3.63, "Sr–Bi": 3.75}, "lowest_mixture_of_other_formulas": [{"formula": "Sr2GdBiO6", "space_group": "P2_1/c", "share_of_atoms": 0.714, "formation_energy_eV_per_atom": -2.626, "structure_is_from": "the Materials Project"}, {"formula": "SrO", "space_group": "Fm-3m", "share_of_atoms": 0.286, "formation_energy_eV_per_atom": -2.976, "structure_is_from": "the Materials Project"}], "energy_above_that_mixture_meV_per_atom": 47}, "notes_on_the_results": {"notes": ["Through its 7 O, Sr1 shares faces with 2 Sr, edges with 3 Sr, 2 Gd and 2 Bi, and corners with 6 Sr and 2 Bi. Through its 7 O, Sr2 shares faces with 2 Sr, edges with 3 Sr, 2 Gd and 2 Bi, and corners with 6 Sr and 2 Gd. Through its 6 O, Gd shares edges with 8 Sr and 2 Gd, and corners with 4 Sr. Through its 6 O, Bi shares edges with 8 Sr and 2 Bi, and corners with 4 Sr.", "The formation energy is relative to fcc Sr (ferromagnetic in r²SCAN, unlike the real metal; the moments lower that metal by about 8 meV per Sr atom), ferromagnetic hcp Gd, rhombohedral Bi and O₂ molecules.", "Spin–orbit coupling changes the gap by at most a third, and on average narrows the direct gaps by under a third of the least one, so the bands are taken not to be inverted by it.", "In r²SCAN, a gap as narrow as this crystal's is often half the real one, or less."]}, "run_times": {"relaxation_and_ground_state": ["r²SCAN single point (14 atoms, 48 k-points, spin-polarised): 11 s on 4 vCPUs (AMD EPYC).", "r²SCAN single point, 16 runs (spin-polarised): from 6 s (14 atoms, 100 k-points, light settings) to 26 s (28 atoms, 48 k-points, light settings) on 16 vCPUs, summing to 4.2 min.", "r²SCAN relaxation (14 atoms, 180 k-points, spin-polarised, 6 steps): 51 s on 16 vCPUs (Intel Xeon).", "r²SCAN single point with band energies, 3 runs (28 atoms, spin-polarised): from 22 s (96 k-points, bands at 21 k-points) to 89 s (96 k-points, bands at 113 k-points) on 16 vCPUs, summing to 2.3 min.", "r²SCAN+SOC single point with band energies, 2 runs (28 atoms, 30 k-points): 53 s (bands at 11 k-points) and 98 s (with a search for the band edges over many further k-points) on 16 vCPUs.", "Together these used 2.6 vCPU-hours."]}}